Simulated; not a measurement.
{"formula": "Ca2CeZrN4", "space_group": "P2/m", "property": "spin–orbit splittings at the band edges", "method": {"name": "r²SCAN with spin–orbit coupling", "program": "dft", "known_error": "In our tests on 11 semiconductors with no atom heavier than tellurium, r²SCAN's split-off energies were typically 5% under the measured ones (in Carrier and Wei, arXiv:cond-mat/0403409), while its gaps are usually too narrow, and its spin splittings have had only one test against measurement (Sakano et al., arXiv:1205.3005)."}, "notes": ["The bands, and so the gap, were made self-consistent with spin–orbit coupling, with no atom moved.", "The crystal has an inversion, which with time reversal keeps every level twofold, so no band's spins are split.", "Coordinates of k are in the reciprocal axes of the conventional cell.", "The remaining notes are on the crystal's structure and ground state.", "The gap in r²SCAN is typically 20 to 30% too narrow, by our tests."], "values": {"r²SCAN_gap_without_the_coupling_eV": 1.1, "r²SCAN_gap_with_the_coupling_eV": 1.08, "valence_top_at": "zone-boundary point k = (0.5, 0.5, −0.5)", "conduction_bottom_at": "Γ", "valence_spin_splitting_meV": 0, "valence_spin_splitting_coefficient_α_eV_Å": 0, "conduction_spin_splitting_meV": 0, "conduction_spin_splitting_coefficient_α_eV_Å": 0}, "structure": {"cell": {"a": 5.967, "b": 3.433, "c": 5.973, "beta": 109.27}, "sites": [["Ca", "1a", 0, 0, 0], ["Ca", "1e", 0.5, 0.5, 0], ["Ce", "1f", 0, 0.5, 0.5], ["Zr", "1g", 0.5, 0, 0.5], ["N", "2m", 0.2546, 0, 0.7179], ["N", "2n", 0.2701, 0.5, 0.282]], "relaxed_in": "r²SCAN", "starting_structure": "a calculated one from the Alexandria database"}, "ground_state": {"method": "r²SCAN", "program": "dft", "energy_above_hull_meV_per_atom": 22, "magnetic_order": "none"}, "notes_on_the_results": {"notes": ["Without the coupling, neither edge is a threefold level that lies clear of the other bands, so no split-off energy is given."]}, "run_times": {"this_property": ["r²SCAN+SOC single point with band energies (8 atoms, 80 k-points, with a search for the band edges over many further k-points): 7 s on 16 vCPUs (Intel Xeon)."]}}